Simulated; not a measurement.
{"formula": "Mg7In", "space_group": "I4/mmm", "property": "surface energy and work function", "of": {"face": "(0 0 1)", "terminations": ["MgIn, with 2 Mg at 2.22 Å beneath it as cut", "2 Mg, with 2 Mg at 2.28 Å and 2 Mg at 4.56 Å beneath it as cut"]}, "method": {"name": "r²SCAN on a slab", "program": "dft", "known_error": "In our r²SCAN tests, work functions were 0.2 eV too low on average and up to 0.7 (37 faces of 16 crystals), and five elements' mean surface energies within 21% of measurement; compounds' are untested."}, "notes": ["The surface stress is rough: in our test on one face of a metal, it went from 0.8 to 1.9 N/m with the mesh and the thickness.", "The cut breaks 20.0 Mg–In (3.15 Å) and 20.0 Mg–Mg (3.15 Å) bonds per nm², for the two new faces together.", "The slab's two sides differ, so its energy and stress are their means, and any pair of numbers is in the order of the terminations.", "The slab is bare and stoichiometric. A learned potential (PET-OMat) chose its cut and starting positions, from which r²SCAN relaxed it, with its middle held. A reconstruction may have been missed, and no other thickness was tried."], "structure": {"cell": {"a": 4.467, "c": 18.014}, "sites": [["Mg", "2a", 0, 0, 0], ["Mg", "4e", 0, 0, 0.2481], ["Mg", "8g", 0, 0.5, 0.1234], ["In", "2b", 0, 0, 0.5]], "relaxed_in": "r²SCAN", "starting_structure": "a calculated one from the Alexandria database", "slab": {"atoms": 16, "thickness_A": 18.0, "surface_cell": {"a": 4.47, "b": 4.47, "gamma": 90.0}}}, "values": {"mean_surface_energy_J_per_m2": 0.77, "work_function_eV": [3.91, 3.76], "mean_tensile_surface_stress_averaged_over_directions_N_per_m": 0.9, "outer_atoms_move_out_from_slab_middle_A": [{"Mg": 0.07, "In": -0.04}, {"Mg": -0.05}]}, "ground_state": {"method": "r²SCAN", "program": "dft", "energy_above_hull_meV_per_atom": 10, "magnetic_order": "none"}, "notes_on_the_results": {"notes": ["Another cut of this face gives 0.81 J/m², as the mean of its two sides."]}, "run_times": {"this_property": ["The learned potential PET-OMat, first guess at the structure, which DFT may not use (8 atoms): 8 s on 4 vCPUs (Intel Xeon).", "The learned potential PET-OMat, screening and relaxations of candidate slabs, 3 runs (at most 112 atoms): from 22 s (1 face) to 2.5 min (14 faces) on 16 vCPUs (AMD EPYC), summing to 3.6 min.", "r²SCAN relaxation in a fixed cell, 5 runs (cell with vacuum, 4 steps): from 16 s (16 atoms, 81 k-points) to 56 s (32 atoms, 36 k-points) on 16 vCPUs, summing to 3.0 min.", "r²SCAN single point, 7 runs: from 9 s (16 atoms, 169 k-points, cell with vacuum) to 63 s (32 atoms, 45 k-points, cell with vacuum) on 16 vCPUs, summing to 4.8 min.", "r²SCAN single point, 2 runs (8 atoms): 74 s (1,352 k-points) and 2.0 min (1,170 k-points) on 4 vCPUs (Intel Xeon).", "Together these used 3.3 vCPU-hours.", "These runs were for 5 cuts of its faces together."]}}